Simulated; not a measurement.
{"material": "amorphous SiO₂/largely crystalline HfO₂ with an oxide layer of 50% In and 50% Sc", "family": "dipole layers between amorphous silica and largely crystalline hafnia", "design": {"dopant": "In", "codopant": "Sc", "share": 50}, "added_cations_1e14_per_cm2": {"In": 3.63, "Sc": 3.63}, "method": "Learned potentials made this structure. NEP89 quenched the two films, and PET-MAD relaxed them, and then, with every mass set to 25 u, melted the middle of the stack at 5000 K, held it at 3200 K for 4.5 ps, cooled it to 1400 K in 9 ps and then to 100 K, and relaxed it. r²SCAN at 500 eV (PAW, Γ point, dipole correction) then relaxed it for up to 12 steps, towards 0.12 eV/Å. Atoms tagged 0 stayed where the potentials put them, and those tagged 2 moved as one body. The undoped stacks' and crystalline oxides' values were calculated beforehand in the DFT code, with the same PAW files. A threshold shift is the vacuum step of a blank, which is the same stack with a layer of HfO₂, less this stack's.", "check_against_measurements": "This method missed its check: for six elements, differences between mean shifts were 0.32 V off, where 0.25 was allowed and predicting no change gives 0.44. That supports a large change's direction, and not its size. The other quantities are unchecked. No measured shift was compared for In. Measured with Sc alone, in other stacks: −0.05 V for a whole film of its oxide, with fixed charge taken out (Adachi et al., ECS Transactions 11(4), 157, 2007).", "limits": "There is no silicon channel, gate metal or fixed charge, and the layer was put at the interface by hand. The potentials have no explicit long-range electrostatics. PET-MAD's energies favour large dipoles more than r²SCAN's do, so it probably exaggerates differences between layers. The slab's free faces can set its gap. The melt's height is fixed by an assumed volume for each oxide, which the added thickness mostly repeats.", "note": "This is one small glass. Its step scatters from glass to glass by 0.6 to 1.2 V, depending on the layer, so only the mean of many is a prediction. A state's shares are as the DFT code divides it among the atoms, and another division would give other shares.", "zero_of_the_shifts": "The blank only adds HfO₂ to HfO₂, which should shift nothing, yet its vacuum step lies 0.26 ± 0.05 V from that of the stack with no layer, for an unknown cause. So the zero of these shifts is unsure by about that much, and those from the blank were mostly more negative than the measured ones. This layer's mean shift is negative from the blank and positive from the stack with no layer, so the calculation doesn't show which way it moves a threshold.", "threshold_shift_of_all_cells_V": {"mean": -0.08, "standard_error": 0.066, "cells": 127, "mean_from_the_stack_with_no_layer": 0.192}, "r2SCAN": {"vacuum_step_hafnia_less_silica_eV": -2.292, "slab_gap_eV": 3.72, "highest_filled_state_shares": {"O": 0.94, "Si": 0.01, "Hf": 0.01, "Sc": 0.03, "In": 0.02}, "lowest_empty_state_shares": {"O": 0.53, "Si": 0.03, "Hf": 0.06, "Sc": 0.02, "In": 0.36}, "threshold_shift_V": 0.612, "largest_force_left_eV_per_angstrom": 0.084, "dopants": {"In": {"effective_coordination_number": 4.06, "oxygen_bond_angstrom": 2.06, "share_of_its_oxygens_on_Si": 0.6, "share_of_its_oxygens_on_Hf": 0.4}, "Sc": {"effective_coordination_number": 3.81, "oxygen_bond_angstrom": 2.012, "share_of_its_oxygens_on_Si": 0.56, "share_of_its_oxygens_on_Hf": 0.38}}, "Si_O_Si_bridges": 39, "oxygens_on_one_Si": 18, "O_O_bonds": 0}, "structure_from_the_learned_potentials": {"cell_angstrom": [10.5, 10.5, 29.0], "elements": "O O Si O O Si O Si Si O O O Si O O O O O O O O O O Si O O O O O Si Si O Si Si O O O O Si O O O O Si Si O Si Si Si O O Si Si O Si O O O Si O O O Si O Si O O Si O O O Si O O Hf O O O Hf O Hf O O O O O O Hf O O Hf O O O O O Hf O Hf O Hf O Hf O Hf Hf O Hf Hf Hf O Hf O O Hf O O Hf O Hf O Hf O O O O O O O O Hf Hf O Hf O O O O Hf O Hf O O O Sc O In O Sc O O Sc O O O O O Sc O In O In In O", "tags": "10111001000001111011110001100110010111100010001010000010110100100001101012122121121112211211112112221122221222212121212211221221111211122221121211111111111111111111", "positions_angstrom": [[6.465, 6.505, 10.832], [4.267, 9.809, 8.801], [2.638, 2.973, 10.465], [10.159, 3.062, 13.463], [1.467, 2.888, 11.622], [1.011, 0.326, 6.754], [6.202, 9.382, 6.881], [7.297, 8.752, 13.268], [4.406, 6.244, 7.223], [1.91, 1.123, 5.652], [3.037, 5.492, 7.613], [6.726, 3.792, 5.193], [10.164, 8.204, 6.641], [1.131, 6.668, 10.064], [8.696, 9.046, 14.043], [2.286, 5.092, 14.502], [9.337, 3.684, 11.044], [7.624, 4.59, 7.611], [2.236, 9.616, 10.562], [0.946, 7.883, 12.52], [3.99, 3.702, 10.945], [2.972, 1.475, 9.904], [8.337, 10.475, 7.871], [10.288, 6.881, 9.183], [7.386, 8.302, 8.92], [1.894, 3.88, 9.333], [7.534, 8.73, 11.644], [5.408, 3.419, 7.475], [9.9, 5.67, 8.177], [5.076, 0.425, 14.208], [6.834, 2.495, 13.109], [10.489, 1.35, 7.459], [3.357, 1.663, 6.179], [1.298, 6.571, 11.683], [8.288, 2.269, 6.54], [0.441, 5.3, 12.217], [2.887, 6.228, 12.074], [5.113, 6.088, 18.24], [7.562, 7.623, 10.421], [9.252, 4.658, 5.689], [2.946, 2.609, 7.46], [0.332, 9.541, 6.028], [6.268, 9.967, 13.697], [2.288, 4.052, 7.788], [7.985, 3.82, 6.221], [8.599, 2.178, 9.175], [8.046, 2.91, 10.491], [4.647, 9.438, 7.26], [2.832, 10.451, 9.333], [0.233, 6.815, 6.006], [1.908, 10.267, 7.978], [6.268, 4.406, 8.464], [8.918, 1.454, 7.778], [4.84, 5.424, 5.857], [8.951, 7.215, 18.129], [10.433, 8.205, 8.255], [3.63, 7.407, 14.443], [6.717, 3.855, 9.949], [7.622, 9.087, 7.535], [9.08, 7.014, 10.274], [4.16, 0.255, 6.407], [5.475, 5.844, 8.431], [0.105, 3.724, 12.088], [4.175, 7.852, 7.013], [10.364, 5.351, 6.644], [8.543, 8.26, 6.482], [1.026, 4.237, 6.787], [3.3, 6.081, 13.66], [8.276, 0.588, 19.497], [4.233, 2.712, 5.263], [7.404, 1.956, 11.656], [5.255, 3.833, 5.878], [6.761, 4.107, 12.804], [6.718, 0.745, 23.747], [6.968, 2.421, 19.616], [6.722, 4.244, 23.757], [1.467, 0.743, 23.747], [8.026, 4.201, 19.819], [2.763, 9.485, 23.378], [5.115, 0.88, 15.816], [6.696, 5.852, 19.618], [9.488, 2.492, 21.988], [5.739, 0.748, 20.152], [2.805, 4.337, 19.924], [1.009, 10.056, 14.355], [9.16, 7.744, 23.799], [6.766, 5.991, 21.795], [4.418, 8.039, 18.422], [2.353, 5.335, 17.731], [6.763, 9.494, 21.79], [1.49, 5.989, 19.595], [0.621, 0.783, 20.096], [3.436, 10.01, 19.274], [7.969, 5.896, 17.983], [6.768, 2.501, 21.793], [5.676, 2.334, 18.081], [9.407, 4.217, 18.235], [1.515, 5.989, 21.795], [2.765, 2.488, 23.381], [6.719, 7.746, 23.748], [9.956, 9.255, 15.485], [0.314, 2.566, 18.167], [8.015, 9.491, 23.373], [4.235, 9.487, 21.988], [0.101, 0.742, 22.273], [8.016, 2.49, 23.377], [5.902, 9.538, 18.146], [8.015, 5.991, 23.38], [2.764, 5.986, 23.382], [0.1, 7.741, 22.274], [3.908, 7.738, 23.805], [4.079, 4.176, 18.223], [3.913, 4.237, 23.807], [3.712, 9.234, 16.929], [5.349, 7.739, 22.277], [2.762, 7.564, 19.364], [4.238, 5.989, 21.994], [9.838, 0.833, 18.199], [1.467, 7.738, 23.75], [0.104, 4.242, 22.278], [6.999, 4.469, 16.007], [1.572, 9.358, 19.664], [9.16, 0.739, 23.798], [9.487, 9.493, 21.982], [0.234, 4.274, 20.01], [3.908, 0.733, 23.8], [1.518, 2.498, 21.794], [0.899, 7.77, 15.757], [10.116, 4.325, 16.29], [3.156, 2.16, 18.469], [4.459, 0.602, 17.895], [5.354, 4.241, 22.281], [8.227, 7.851, 19.466], [1.653, 2.661, 19.705], [4.368, 3.716, 16.3], [4.24, 2.491, 21.994], [1.514, 9.489, 21.791], [9.163, 4.24, 23.801], [5.349, 0.739, 22.275], [0.53, 9.738, 18.017], [7.023, 9.525, 19.773], [1.471, 4.241, 23.755], [9.668, 0.68, 16.196], [9.488, 5.991, 21.991], [3.393, 3.286, 14.692], [0.44, 7.738, 20.239], [6.558, 5.538, 14.447], [10.347, 6.287, 18.231], [5.378, 4.996, 11.504], [6.677, 7.362, 13.764], [8.235, 2.548, 17.816], [6.662, 2.635, 16.225], [8.903, 8.258, 16.939], [5.662, 7.778, 20.133], [5.53, 4.17, 19.991], [4.618, 5.112, 13.545], [1.873, 2.386, 15.317], [10.457, 2.509, 15.272], [7.579, 2.135, 14.477], [1.832, 9.736, 12.491], [5.248, 1.923, 13.437], [2.621, 8.971, 15.251], [1.094, 5.768, 16.104], [3.62, 10.313, 13.815]]}, "structure_after_r2SCAN": {"cell_angstrom": [10.5, 10.5, 29.0], "elements": "O O Si O O Si O Si Si O O O Si O O O O O O O O O O Si O O O O O Si Si O Si Si O O O O Si O O O O Si Si O Si Si Si O O Si Si O Si O O O Si O O O Si O Si O O Si O O O Si O O Hf O O O Hf O Hf O O O O O O Hf O O Hf O O O O O Hf O Hf O Hf O Hf O Hf Hf O Hf Hf Hf O Hf O O Hf O O Hf O Hf O Hf O O O O O O O O Hf Hf O Hf O O O O Hf O Hf O O O Sc O In O Sc O O Sc O O O O O Sc O In O In In O", "tags": "10111001000001111011110001100110010111100010001010000010110100100001101012122121121112211211112112221122221222212121212211221221111211122221121211111111111111111111", "positions_angstrom": [[6.502, 6.52, 10.838], [4.267, 9.809, 8.801], [2.623, 2.952, 10.457], [10.126, 3.124, 13.393], [1.427, 2.836, 11.579], [1.011, 0.326, 6.754], [6.202, 9.382, 6.881], [7.372, 8.826, 13.194], [4.406, 6.244, 7.223], [1.91, 1.123, 5.652], [3.037, 5.492, 7.613], [6.726, 3.792, 5.193], [10.164, 8.204, 6.641], [1.162, 6.689, 10.017], [8.783, 9.21, 13.897], [2.418, 5.119, 14.311], [9.337, 3.764, 10.992], [7.624, 4.59, 7.611], [2.237, 9.571, 10.5], [1.033, 7.892, 12.499], [3.956, 3.676, 10.99], [2.973, 1.459, 9.905], [8.337, 10.475, 7.871], [10.288, 6.881, 9.183], [7.386, 8.302, 8.92], [1.9, 3.88, 9.333], [7.572, 8.77, 11.578], [5.408, 3.419, 7.475], [9.9, 5.67, 8.177], [5.105, 0.45, 14.066], [6.861, 2.479, 12.992], [10.489, 1.35, 7.459], [3.357, 1.663, 6.179], [1.385, 6.602, 11.623], [8.288, 2.269, 6.54], [0.559, 5.306, 12.153], [3.0, 6.317, 11.958], [5.24, 6.092, 17.988], [7.59, 7.633, 10.404], [9.252, 4.658, 5.689], [2.946, 2.609, 7.46], [0.332, 9.541, 6.028], [6.305, 10.016, 13.56], [2.288, 4.052, 7.788], [7.985, 3.82, 6.221], [8.599, 2.178, 9.175], [8.065, 2.941, 10.464], [4.647, 9.438, 7.26], [2.839, 10.448, 9.309], [0.233, 6.815, 6.006], [1.908, 10.267, 7.978], [6.268, 4.406, 8.464], [8.918, 1.454, 7.778], [4.84, 5.424, 5.857], [9.082, 7.24, 17.937], [10.433, 8.205, 8.255], [3.746, 7.437, 14.393], [6.712, 3.857, 9.94], [7.622, 9.087, 7.535], [9.101, 7.011, 10.284], [4.16, 0.255, 6.407], [5.475, 5.844, 8.431], [0.118, 3.756, 12.024], [4.175, 7.852, 7.013], [10.364, 5.351, 6.644], [8.543, 8.26, 6.482], [1.026, 4.237, 6.787], [3.427, 6.156, 13.537], [8.392, 0.594, 19.291], [4.233, 2.712, 5.263], [7.447, 1.918, 11.572], [5.255, 3.833, 5.878], [6.819, 4.088, 12.68], [6.854, 0.754, 23.49], [7.095, 2.436, 19.38], [6.857, 4.253, 23.5], [1.603, 0.752, 23.491], [8.136, 4.227, 19.593], [2.898, 9.494, 23.122], [5.164, 0.895, 15.663], [6.813, 5.866, 19.37], [9.624, 2.501, 21.731], [5.853, 0.752, 19.899], [2.927, 4.35, 19.681], [1.076, 10.168, 14.248], [9.295, 7.753, 23.543], [6.902, 6.0, 21.538], [4.55, 8.04, 18.159], [2.469, 5.32, 17.478], [6.899, 9.503, 21.533], [1.623, 6.0, 19.334], [0.745, 0.795, 19.853], [3.567, 10.005, 19.08], [8.097, 5.93, 17.767], [6.903, 2.51, 21.536], [5.784, 2.364, 17.88], [9.514, 4.236, 17.996], [1.651, 5.998, 21.538], [2.901, 2.497, 23.124], [6.855, 7.755, 23.492], [10.04, 9.31, 15.34], [0.444, 2.579, 17.912], [8.15, 9.5, 23.117], [4.371, 9.496, 21.731], [0.237, 0.751, 22.017], [8.151, 2.499, 23.121], [6.035, 9.54, 17.898], [8.151, 6.0, 23.124], [2.899, 5.995, 23.126], [0.236, 7.75, 22.018], [4.044, 7.747, 23.548], [4.202, 4.191, 17.961], [4.049, 4.246, 23.55], [3.801, 9.272, 16.744], [5.485, 7.748, 22.021], [2.878, 7.569, 19.081], [4.373, 5.998, 21.738], [9.957, 0.857, 18.007], [1.602, 7.747, 23.494], [0.24, 4.251, 22.021], [7.2, 4.482, 15.835], [1.705, 9.36, 19.404], [9.295, 0.748, 23.542], [9.622, 9.502, 21.725], [0.352, 4.289, 19.757], [4.043, 0.742, 23.544], [1.653, 2.507, 21.537], [0.977, 7.809, 15.571], [10.252, 4.343, 16.089], [3.271, 2.176, 18.224], [4.584, 0.612, 17.712], [5.49, 4.25, 22.025], [8.361, 7.847, 19.292], [1.779, 2.682, 19.445], [4.551, 3.734, 16.051], [4.376, 2.5, 21.737], [1.649, 9.498, 21.534], [9.299, 4.249, 23.544], [5.485, 0.748, 22.018], [0.668, 9.772, 17.76], [7.151, 9.524, 19.517], [1.606, 4.25, 23.499], [9.747, 0.725, 16.03], [9.623, 6.0, 21.734], [3.547, 3.327, 14.429], [0.566, 7.75, 19.984], [6.727, 5.552, 14.272], [10.477, 6.317, 17.992], [5.388, 5.001, 11.406], [6.855, 7.449, 13.819], [8.361, 2.556, 17.633], [6.752, 2.673, 16.048], [8.982, 8.321, 16.784], [5.775, 7.793, 19.881], [5.647, 4.187, 19.761], [4.757, 5.207, 13.417], [2.038, 2.428, 15.071], [10.626, 2.499, 15.134], [7.598, 2.077, 14.34], [1.816, 9.804, 12.387], [5.259, 1.96, 13.306], [2.684, 9.016, 15.093], [1.193, 5.802, 15.862], [3.666, 10.328, 13.647]]}, "run_times": ["melt and quench of 2 cells with the learned potential PET-MAD, 64 runs (164 atoms): 2,557 to 7,213 s each on 4 vCPUs (AMD EPYC, Intel Xeon).", "r²SCAN relaxation, 128 runs (164 atoms): 101 to 719 s each on 16 vCPUs (AMD EPYC, Intel Xeon).", "HSE06 single point, 4 runs (164 atoms): 594 to 761 s each on 16 vCPUs (AMD EPYC, Intel Xeon)."]}